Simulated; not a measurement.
{"formula": "YCoNiSi2", "space_group": "I-4m2", "property": "surface energy and work function", "of": {"face": "(1 0 3)", "terminations": ["Co, with Si at 0.33 Å beneath it as cut", "Ni, with Si at 0.34 Å beneath it as cut"]}, "method": {"name": "r²SCAN on a slab", "program": "dft", "known_error": "In our r²SCAN tests on four faces of Fe and Ni, work functions were 0.25 to 1.0 eV too low, and Fe's mean surface energy matched measurement; other magnets' are untested."}, "notes": ["The slab was started in the crystal's magnetic order, and no other was tried at the face.", "The surface stress is rough: in our test on one face of a metal, it went from 0.8 to 1.9 N/m with the mesh and the thickness.", "The moments are sizes, for each element's outermost atoms, however deep those lie. Each is within a sphere whose radius is about 0.4 of its atom's shortest bond, so a change in that bond at the face changes the value by that alone.", "The cut breaks 13.4 Y–Si (3.04 Å), 10.1 Y–Co (3.09 Å), 10.1 Y–Ni (3.09 Å), 6.7 Co–Ni (2.78 Å), 3.4 Co–Si (2.28 Å), 3.4 Ni–Si (2.28 Å) and 3.4 Si–Si (2.46 Å) bonds per nm², for the two new faces together.", "The slab's two sides differ, so its energy and stress are their means, and any pair of numbers is in the order of the terminations.", "The slab is bare and stoichiometric. A learned potential (PET-OMat) chose its cut and starting positions, from which r²SCAN relaxed it, with its middle held. A reconstruction may have been missed, and no other thickness was tried.", "The remaining notes are on the crystal's structure and ground state.", "r²SCAN can give a metal moments that are too large, or that the real one lacks, and can choose the wrong order."], "structure": {"cell": {"a": 3.932, "c": 9.558}, "sites": [["Y", "2a", 0, 0, 0], ["Co", "2c", 0, 0.5, 0.25], ["Ni", "2d", 0, 0.5, 0.75], ["Si", "4e", 0, 0, 0.3715]], "relaxed_in": "r²SCAN", "starting_structure": "a calculated one from the Alexandria database", "slab": {"atoms": 25, "thickness_A": 12.4, "surface_cell": {"a": 3.93, "b": 7.84, "gamma": 104.5}}}, "values": {"mean_surface_energy_J_per_m2": 1.69, "work_function_eV": [4.01, 4.19], "mean_tensile_surface_stress_averaged_over_directions_N_per_m": 0.4, "outer_atoms_move_out_from_slab_middle_A": [{"Co": -0.18}, {"Ni": -0.3}], "moment_within_spheres_of_topmost_atoms_μB": [{"Co": 1.42}, {"Co": 0.56}], "their_moment_within_spheres_in_the_crystal_μB": [{"Co": 1.07}, {"Co": 1.07}]}, "ground_state": {"method": "r²SCAN", "program": "dft", "energy_above_hull_meV_per_atom": 0, "magnetic_order": "ferromagnetic"}, "run_times": {"this_property": ["The learned potential PET-OMat, first guess at the structure, which DFT may not use (5 atoms): 10 s on 4 vCPUs (AMD EPYC).", "The learned potential PET-OMat, screening and relaxations of candidate slabs, 3 runs (at most 96 atoms): from 33 s (1 face) to 1.9 min (13 faces) on 16 vCPUs, summing to 3.1 min.", "r²SCAN relaxation in a fixed cell, 4 runs (spin-polarised, cell with vacuum): from 71 s (15 atoms, 100 k-points, 8 steps) to 3.9 min (30 atoms, 40 k-points, 5 steps) on 16 vCPUs, summing to 8.0 min.", "r²SCAN single point, 6 runs (spin-polarised): from 26 s (5 atoms, 3,528 k-points) to 4.2 min (30 atoms, 84 k-points, cell with vacuum) on 16 vCPUs, summing to 8.8 min.", "r²SCAN single point, 2 runs (5 atoms, spin-polarised): 57 s (14×14×14 k-mesh) and 4.9 min (2,646 k-points) on 4 vCPUs (Intel Xeon).", "Together these used 5.7 vCPU-hours.", "These runs were for 4 cuts of its faces together."]}}